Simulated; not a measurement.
{"formula": "MgV3O8", "space_group": "C2/c", "property": "electric field gradients and quadrupole couplings", "method": {"name": "r²SCAN+U (U = 1 eV on V)", "program": "dft", "known_error": "In our tests on 74 crystals, none a known magnet or with a U, 83 quadrupole couplings lay typically 10% from the measured ones, but small ones can be far off, and in four salts with nearly degenerate d orbitals Fe's Mössbauer splittings were mostly 1.6 to 3 times too large."}, "notes": ["The gradients are for atoms at rest. Vzz is the tensor's principal value of largest size. A coupling is the size of eQVzz/h, for the isotope's tabulated quadrupole moment Q (Stone, IAEA, INDC(NDS)-0833, 2021). A site's number counts its element's sites in the structure's order.", "The gradients are those of the magnetic state, whose order, uneven filling of the orbitals or slight distortion can give a site a gradient or an asymmetry that the structure's symmetry forbids. Where it makes a site's atoms differ, the largest is given. An NQR line leaves out the hyperfine field of that order, which would split it.", "The remaining notes are on the crystal's structure and ground state.", "r²SCAN+U can choose the wrong magnetic order, or give one to a crystal that really has none.", "A U can give moments to a compound with one d electron that really has none, as it does the metal SrVO₃, and VO₂, whose ions really pair."], "caution": "Some of these results are doubtful; see the notes after them.", "values": {"sites": {"Mg": {"Vzz_1e21_V_per_m2": 1.79, "asymmetry": 0.67, "isotope": "25Mg", "quadrupole_coupling_size_MHz": 8.63, "highest_NQR_line_MHz": 2.41}, "V1": {"Vzz_1e21_V_per_m2": 5.54, "asymmetry": 0.18, "Vzz_axis": "towards a neighbouring O", "isotope": "51V", "quadrupole_coupling_size_MHz": 6.97, "highest_NQR_line_MHz": 1.49}, "V2": {"Vzz_1e21_V_per_m2": 5.31, "asymmetry": 0.43, "Vzz_axis": "towards a neighbouring O", "isotope": "51V", "quadrupole_coupling_size_MHz": 6.67, "highest_NQR_line_MHz": 1.4}, "V3": {"Vzz_1e21_V_per_m2": 4.53, "asymmetry": 0.62, "Vzz_axis": "towards a neighbouring O", "isotope": "51V", "quadrupole_coupling_size_MHz": 5.7, "highest_NQR_line_MHz": 1.17}, "O1": {"Vzz_1e21_V_per_m2": 4.42, "asymmetry": 0.15, "isotope": "17O", "quadrupole_coupling_size_MHz": 2.74, "highest_NQR_line_MHz": 0.817}, "O2": {"Vzz_1e21_V_per_m2": 4.06, "asymmetry": 0.72, "isotope": "17O", "quadrupole_coupling_size_MHz": 2.51, "highest_NQR_line_MHz": 0.697}, "O3": {"Vzz_1e21_V_per_m2": -2.59, "asymmetry": 0.45, "isotope": "17O", "quadrupole_coupling_size_MHz": 1.61, "highest_NQR_line_MHz": 0.465}, "O4": {"Vzz_1e21_V_per_m2": 4.05, "asymmetry": 0.44, "isotope": "17O", "quadrupole_coupling_size_MHz": 2.51, "highest_NQR_line_MHz": 0.726}, "O5": {"Vzz_1e21_V_per_m2": 3.46, "asymmetry": 0.07, "isotope": "17O", "quadrupole_coupling_size_MHz": 2.14, "highest_NQR_line_MHz": 0.642}, "O6": {"Vzz_1e21_V_per_m2": 3.99, "asymmetry": 0.93, "isotope": "17O", "quadrupole_coupling_size_MHz": 2.47, "highest_NQR_line_MHz": 0.662}, "O7": {"Vzz_1e21_V_per_m2": -2.48, "asymmetry": 0.97, "isotope": "17O", "quadrupole_coupling_size_MHz": 1.54, "highest_NQR_line_MHz": 0.409}, "O8": {"Vzz_1e21_V_per_m2": 1.12, "asymmetry": 0.37, "isotope": "17O", "quadrupole_coupling_size_MHz": 0.694, "highest_NQR_line_MHz": 0.203}}}, "structure": {"cell": {"a": 10.349, "b": 8.544, "c": 13.737, "beta": 101.5}, "sites": [["Mg", "8f", 0.216, 0.0647, 0.3516], ["V", "8f", 0.0161, 0.2569, 0.8882], ["V", "8f", 0.079, 0.2504, 0.1452], ["V", "8f", 0.2206, 0.4287, 0.3681], ["O", "8f", 0.0737, 0.2668, 0.0202], ["O", "8f", 0.079, 0.417, 0.8451], ["O", "8f", 0.0795, 0.0977, 0.8521], ["O", "8f", 0.0874, 0.2526, 0.344], ["O", "8f", 0.1559, 0.2504, 0.6422], ["O", "8f", 0.1627, 0.0813, 0.1846], ["O", "8f", 0.1646, 0.4055, 0.1973], ["O", "8f", 0.2478, 0.0571, 0.5117]], "relaxed_in": "r²SCAN+U (U = 1 eV on V)", "starting_structure": "a calculated one from the Alexandria database"}, "ground_state": {"method": "r²SCAN+U", "program": "dft", "energy_above_hull_meV_per_atom": 3, "magnetic_order": "antiferromagnetic", "kind_of_order_is_decided_in_this_method": false}, "notes_on_the_results": {"notes": ["By Löwdin's projections, V1's d orbitals hold 3.23 electrons, and dxy + dx²−y² − (dxz + dyz)/2 − dz² is +0.18, with z along the axis of Vzz; V2's d orbitals hold 3.20 electrons, and dxy + dx²−y² − (dxz + dyz)/2 − dz² is +0.16, with z along the axis of Vzz; V3's d orbitals hold 3.20 electrons, and dxy + dx²−y² − (dxz + dyz)/2 − dz² is +0.33, with z along the axis of Vzz. These counts move charge from anions to cations, so they compare only between sites with like neighbours, and to about 0.03 electron. A positive imbalance makes Vzz more positive, but uneven p orbitals, which aren't counted, often outweigh it.", "Where the asymmetry is near 1, Vzz's sign and axis say little.", "The remaining notes are on the crystal's structure and ground state.", "The magnetic order is undecided, since the lowest states are too close to rank with confidence.", "The gap depends on the order: in r²SCAN+U and on the same k-points, another state, with a net moment of 1.0 μB per formula unit, has a gap that is 0.06 eV narrower.", "The electrons with a U may settle in several states, and this is the lowest that a search found in this cell."]}, "run_times": {"this_property": ["r²SCAN+U single point with electric field gradients (48 atoms, 72 k-points, spin-polarised): 2.1 min on 16 vCPUs (AMD EPYC).", "r²SCAN+U single point (48 atoms, 72 k-points, spin-polarised): 2.1 min on 16 vCPUs (AMD EPYC).", "Together these used 67 vCPU-minutes."]}}